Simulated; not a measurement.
{"formula": "La2Au3", "space_group": "R-3m", "property": "orbital make-up of the electronic states", "method": {"name": "r²SCAN, with Löwdin's projections of the states", "program": "our DFT code", "known_error": "In our tests on 61 crystals, our DFT code and VASP agreed within 0.05 eV on a centre and 1 point on a share nine times in ten, but another choice of orbitals often changes a share by 10 to 60% of itself, and typically moves a centre by 0.1 eV, or by 0.3 for an early metal's d and 0.7 for a metal's p."}, "notes": ["Our DFT code projects the states on free atoms' orbitals, made orthogonal by Löwdin's method, and our own script averages over energy, so counts and shares are approximate.", "A shell's centre is the mean energy of the middle 80% of its filled states, over all its element's atoms, and its marks are the means around their 10% and 90% points. Its count includes its share of the bonds, so a formally empty shell has one too.", "Energies are from the Fermi level, and states are counted down to −12 eV, or −17 for La 5d. A shell may have gaps between its marks, so its centre is a mean and needn't be a level. Weight in a distant band can pull a mark far out, and the centre too.", "Densities of states are of both spins, and are converged to about 5%, except beside narrow peaks and in dips. Those at the Fermi level are averaged over about 0.1 eV, so beside a steep edge they take in its tail.", "The rest of the states lies in shells that aren't named, such as most elements' outer s, or in no orbital, as between the atoms. Most metals' empty p shells aren't projected on, so their neighbours' counts and shares take in part of that weight.", "The d shell of La is wide enough to take in part of the neighbours' states, so its weight in the filled states and at the Fermi level can be too high.", "The f shell of La is empty in the free atom, so its count is mixed in from other states, and its weight in the filled states and at the Fermi level depends much on the projection.", "These states are calculated without spin–orbit coupling, which would split Au 5d."], "values": {"filled_shells": {"La 5d": {"electrons_per_atom": 2.1, "centre_eV": -2.52, "lower_mark_eV": -5.8, "upper_mark_eV": -0.2}, "La 4f": {"electrons_per_atom": 0.2, "centre_eV": -2.27, "lower_mark_eV": -5.4, "upper_mark_eV": -0.1}, "Au 5d": {"electrons_per_atom": 9.6, "centre_eV": -4.87, "lower_mark_eV": -6.0, "upper_mark_eV": -3.6}}, "states_at_the_fermi_level_per_eV_per_atom": 0.85, "mean_states_per_eV_per_atom_in_ranges_from_the_fermi_level": {"−1.5 to 0 eV": 0.49, "−0.3 to 0 eV": 0.75, "0 to 0.3 eV": 0.76, "0 to 1.5 eV": 1.06}, "shares_at_the_fermi_level_percent": {"La 5d": 61, "La 4f": 7, "Au 5d": 4, "the rest": 27}, "states_at_the_fermi_level_per_eV_per_atom_of_its_element": {"La 5d": 1.29, "La 4f": 0.16, "Au 5d": 0.061}}, "structure": {"cell": {"a": 4.72, "c": 20.832}, "sites": [["La", "6c", 0, 0, 0.4137], ["Au", "3a", 0, 0, 0], ["Au", "6c", 0, 0, 0.1667]], "relaxed_in": "r²SCAN", "starting_structure": "a calculated one from the Alexandria database"}, "ground_state": {"method": "r²SCAN", "program": "our DFT code", "energy_above_hull_meV_per_atom": 59, "magnetic_order": "none"}, "notes_on_the_results": {"notes": ["Within 1.5 eV of the Fermi level the density of states, per eV and atom and averaged over about 0.1 eV, is highest (1.92) at the upper end of that range. Within 1.5 eV of the Fermi level it is lowest (0.16) at the lower end of that range.", "The remaining notes are on the crystal's structure and ground state.", "Another structure of this formula, one from Alexandria in space group Cmcm, lies 46 meV per atom below the crystal."]}, "run_times": {"this_property": ["Our DFT code, r²SCAN single point with density of states (5 atoms, 9×9×9 k-mesh, 16×16×16 k-mesh for the density of states): 18 s on 16 vCPUs (Intel Xeon)."]}}